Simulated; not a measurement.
{"formula": "Cd3BeS4", "space_group": "I-42m", "property": "point defect", "of": {"defect": "Ni on Cd's site", "site": ["Cd", "2a", 0, 0, 0]}, "method": {"name": "r²SCAN supercell at one k-point, searched from several starting structures in PBEsol, corrected for its size, and set against HSE06's band edges", "program": "VASP 6.6.1, with our DFT code for the band edges and the permittivity, and pydefect 0.10.1 for the correction", "known_error": "Twenty-nine levels of Ti to Cu, nearly all in tetrahedral semiconductors, were 0.2 eV from measured ones on average, but both in gaps of over 3.5 eV were 0.8 too high; formation energies were 0.5 eV off for Schottky and Frenkel pairs, nearly all in halides, and a like calculation of neutral oxygen vacancies was 0.8 eV off."}, "notes": ["Where Ni has a partly filled d or f shell, its levels are less sure, since r²SCAN misplaces such a shell.", "The remaining notes are on the crystal's structure and ground state.", "The gap in r²SCAN is typically 20 to 30% too narrow, by our tests."], "caution": "Some of these results are doubtful; see the notes after them.", "values": {"host_band_gap_eV": 2.71, "stable_charges": [1, 0, -1], "transition_levels": [{"charges": "+1/0", "above_valence_band_eV": 0.37, "below_conduction_band_eV": 2.33}, {"charges": "0/-1", "above_valence_band_eV": 2.21, "below_conduction_band_eV": 0.5}], "formation_energy_with_fermi_level_at_valence_band_top_eV": {"+2": 0.85, "+1": 0.24, "0": 0.61, "-1": 2.82}, "formation_energy_with_fermi_level_in_mid_gap_eV": 0.61, "growth_for_these_energies": {"favours_the_defect": "most", "chemical_potentials_from_elements_at_0_K_eV": {"Ni": -0.21, "Cd": -0.86}, "in_equilibrium_with": ["the phases into which the crystal would decompose, in its place", "solid CdS from the Materials Project", "solid NiS"]}, "unpaired_electrons": {"+1": 3, "0": 2, "-1": 1}, "capture_of_a_carrier": {"charge_before": -1, "captures": "hole", "zero_phonon_line_eV": 2.21, "relaxation_energy_eV": 0.33, "mean_phonon_energy_meV": 36, "huang_rhys_factor": 9.1, "classical_barrier_to_nonradiative_capture_eV": 2.73, "emission_peak_if_radiative_eV": 1.88, "emission_width_at_300_K_eV": 0.33}}, "structure": {"cell": {"a": 5.634, "c": 11.119}, "sites": [["Cd", "2a", 0, 0, 0], ["Cd", "4d", 0, 0.5, 0.25], ["Be", "2b", 0, 0, 0.5], ["S", "8i", 0.2186, 0.2186, 0.3887]], "relaxed_in": "r²SCAN", "starting_structure": "a calculated one from the Alexandria database"}, "ground_state": {"method": "r²SCAN", "program": "our DFT code", "energy_above_hull_meV_per_atom": 32, "magnetic_order": "none"}, "notes_on_the_results": {"notes": ["Charges from +2 to −2 were calculated, in a supercell of 48 atoms whose images lie 10.5 Å apart. There, at one mean-value k-point, away from Γ, VASP relaxed 25 defect structures with PBEsol, and then, with r²SCAN, the best at each charge that the defect held. A relaxation stops, often at its first step in the second functional, once it is predicted to gain under 4 meV more in the first or 8 meV in the second, and that gain is counted. One that runs out of steps may have up to 50 meV left. The size correction (after Kumagai and Oba) uses a static permittivity of 8.9 to 9.2 by axis. Of two sites it is on the one that is lowest at a charge of 0, by 0.12 eV in PBEsol. Its other charges were started only there, and on another site its levels may differ.", "Aligned by the mean electrostatic potential, HSE06's valence-band top lies 0.39 eV below r²SCAN's, and its conduction-band bottom 0.16 eV above r²SCAN's, whose gap is 2.15 eV with the supercell's settings. Unless it is said below, a deep level stays put while those edges move, so its depth changes by that edge's shift.", "At a charge of 0, with two unpaired electrons and 82% of the atoms' spin on one Ni, it has 4 S at 2.33 to 2.38 Å, where Cd had 4 S at 2.56 Å. At a charge of −1, with one unpaired electron and 91% of the atoms' spin on one Ni, it has 4 S at 2.35 Å, where Cd had 4 S at 2.56 Å. At a charge of +1, with three unpaired electrons and 61% of the atoms' spin on one Ni, it has 4 S at 2.30 Å, where Cd had 4 S at 2.56 Å.", "These energies put the crystal 32 meV per atom above its competing phases of other formulas, so it is taken as level with them, which narrows the chemical potentials' range or fixes them.", "At a charge of −1 the defect can capture a hole from the valence-band top, which frees 2.21 eV. The atoms then move, by 2.6 amu^½ Å in mass-weighted distance, and give 0.33 eV to phonons, so the emission peaks at 1.88 eV. Of that relaxation, 0.14 eV is the correction for the cell's size, mostly for the ions' polarisation beyond it. The motion and its forces are only those within the cell. By the forces that set off that motion, the phonons' mean energy is 36 meV, and so the Huang–Rhys factor is 9.1. That makes the band 0.25 eV wide at half its height in the cold, and 0.33 eV at 300 K. The two states' parabolas cross 2.7 eV up, which is the classical barrier to capture without light. Any error in HSE06's gap passes into these energies. Stiff modes rule the phonons' mean energy, so the Huang–Rhys factor is a lower bound. This isn't the light of a transition within Ni's own d or f shells, which wasn't calculated. In our tests in GaN, this method's emission peaks were 0.15 to 0.9 eV too low.", "With the Fermi level at the valence-band top, the formation energy is 6.73 eV at a charge of −2. By these runs that charge is never stable, and in a larger cell the defect may not keep it.", "At a charge of +2, where it isn't stable, the last carriers may be the band's own, which only so small a cell holds near the defect. The level (+1/0) lies inside r²SCAN's own valence band, and would leave the gap if it moved with that edge to HSE06's. An electron that might trap itself beside it wasn't sought. Only the nearest neighbours are listed, so longer bonds may be left out. HSE06 often makes so wide a gap too narrow, by a few tenths of an eV or, in the widest, by over 2 eV, so levels may lie further from one edge or both than is given, and one just inside the true gap may be missed. The edges' error also passes into the formation energies of charged states, and of those with a shallow or localised carrier."]}, "run_times": {"this_property": ["Our DFT code, r²SCAN single point (8 atoms, 75 k-points): 5 s on 4 vCPUs (AMD EPYC 9R45).", "Our DFT code, HSE06 single point with band energies (8 atoms, 75 k-points, bands at 2 k-points): 43 s on 16 vCPUs (Intel Xeon).", "Our DFT code, r²SCAN single point with band energies (8 atoms, 5×5×5 k-mesh, bands at 4 k-points): 8 s on 4 vCPUs (Intel Xeon Platinum 8175M).", "Our DFT code, r²SCAN DFPT Γ-point phonons, permittivity and Born charges with their ground state (8 atoms, 5×5×5 k-mesh, further k-points of its own for the field's response): 28 s on 16 vCPUs (AMD EPYC).", "pydefect, finite-size charge corrections, 25 runs: 2 to 3 s each on 4 vCPUs, summing to 64 s.", "Its runs, timed or not, include those on the perfect crystal, and any on an element, but not those behind its hull of competing phases."]}}